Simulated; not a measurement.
{"material": "Cu(111) on CaTiO₃(100) (orthorhombic perovskite structure)", "family": "metal films on oxides and halides", "design": {"metal": "Cu(111)", "substrate": "CaTiO3(100)"}, "interface": "Cu(111) on CaTiO₃(100) (orthorhombic perovskite structure)", "metal_structure": "fcc", "model": "A clean film on a clean face, at 0 K. It is strained to a common cell with at least six of its atoms to a layer, and never to a smaller one or a multiple of that, even where the two lattices match, so it usually meets the face at many different sites. The work of adhesion is the work to part them, or twice the metal's surface energy if that is less. The contact angle follows from it by the Young–Dupré equation.", "method": "r²SCAN+rVV10 with PAW at 450 eV, in the DFT code. The learned potential PET-MAD searched for the face's reconstruction and the film's placing, and DFT relaxed the lowest that it found, with the ceramic's lower half held and the film's outer layers rigid. There is no dipole correction. Each material's crystal and surface energy, and an insulator's band edges, were calculated once beforehand, and aren't among this design's timed runs.", "check_against_measurements": {"summary": "The work of adhesion was compared with published wetting, mostly read at second hand (Harding 1970, Ogino 1973, Li 1992, Gladkikh 2015, and others). Nearly all is of liquid drops, whose works were divided by 0.78, the median ratio of the liquids' measured tensions to the calculated surface energies. On 46 pairs, changes were 0.73 J/m² off, against 0.84 for predicting none, but changes of substrate alone were no better than predicting none, and Fe, Co and Ni on silica came out about 1 J/m² too low. So the least change is supported only for a change of metal. A single contact angle, fitted to all pairs, does better, at 0.60. Pairs that reacted in the laboratory were left out, though some are allowed here, such as Ti on MgO. The angle was not scored, and the height and the barrier are unchecked. Three pairs that were found later, on Y₂O₃ and BaTiO₃, were missed by 0.4 to 0.6 J/m², and leave those figures nearly as they are. Only 16 of the listed crystals were compared, so the rest are unchecked, as are films of Sb, Bi and compounds.", "properties": {"work of adhesion": {"bar": "missed, with an error in a change of 0.73 J/m² where at most 0.45 was allowed, and 73% of signs right where 80% were needed", "least_change_taken_as_resolved": "0.8 J/m²"}}, "failed": {"a work of adhesion's change between two substrates": "an error in a change of 0.68 J/m², against a bar of 0.45 and 0.60 for predicting no change"}}, "warnings": ["A barrier below about 1 eV may be no barrier at all, since r²SCAN's Fermi level stops near its own conduction edge, which lies up to 0.8 eV below HSE06's.", "There is no Hubbard U, and no spin unless the metal is a magnet, so electrons that pass to the oxide's cations are poorly described."], "work_of_adhesion_J_per_m2": 0.96, "work_to_part_J_per_m2": 0.96, "work_to_part_before_sides_relax_J_per_m2": 1.17, "work_to_part_by_PET_MAD_J_per_m2": 0.65, "given_back_as_sides_relax_J_per_m2": {"film": 0.06, "ceramic": 0.14}, "contact_angle_degrees": 119, "metal_surface_energy_J_per_m2": 1.85, "ceramic_surface_energy_mean_of_both_faces_J_per_m2": 1.37, "first_layer_above_highest_ceramic_atom_angstrom": 1.87, "first_layer_to_nearest_ceramic_atom": {"Cu–O": {"least_angstrom": 1.96, "mean_angstrom": 2.65, "film_atoms": 15, "film_atoms_near_the_least": 5, "near_means_within_angstrom": 0.35}, "Cu–Ca": {"least_angstrom": 2.88, "mean_angstrom": 3.45, "film_atoms": 15, "film_atoms_near_the_least": 3, "near_means_within_angstrom": 0.35}, "Cu–Ti": {"least_angstrom": 2.95, "mean_angstrom": 3.53, "film_atoms": 15, "film_atoms_near_the_least": 7, "near_means_within_angstrom": 0.35}}, "in_the_top_angstrom_of_a_cell_of_the_bare_face": "4 O, 1 Ca and 2 Ti", "area_angstrom2": 81.4, "film_principal_strains": [0.0556, -0.0635], "angle_as_laid_between_film_shortest_in_plane_bond_and_face_shortest_repeat_degrees": 25.4, "k_mesh": [4, 3, 1], "electron_barrier_with_HSE06_edges_eV": 0.24, "ceramic_HSE06_gap_on_its_mesh_eV": 3.94, "barrier_range_over_the_middle_atoms_eV": 0.41, "barrier_definition": "The bulk's HSE06 conduction edge, lined up on the electrostatic potential at the slab's middle atoms, less the slab's r²SCAN+rVV10 Fermi level. The range is the span of those atoms' line-ups. That span is between single sites of a thin, relaxed slab, and isn't the mean's error. In 173 test designs the innermost atoms alone moved the mean by at most about 0.25 eV.", "bulk_HSE06_and_r2SCAN_edges_seconds_on_16_CPUs": 83, "crystals": ["CaTiO₃ is indexed in Pnma, with a = 5.435 Å, b = 7.608 Å, c = 5.350 Å, as DFT relaxed it. It started from the Crystallography Open Database's entry 1567488, which PET-MAD relaxed first."], "structure_relaxed_by_PET_MAD": {"cell_angstrom": [[-7.608, 0.0, 0.0], [0.0, -10.701, 0.0], [0.0, 0.0, 29.266]], "elements": ["O", "O", "O", "O", "Ca", "Ca", "O", "O", "Ti", "Ti", "Ti", "Ti", "O", "O", "Ca", "Ca", "O", "O", "O", "O", "O", "O", "O", "O", "Ca", "Ca", "O", "O", "Ti", "Ti", "Ti", "Ti", "O", "O", "Ca", "Ca", "O", "O", "O", "O", "O", "O", "O", "O", "Ca", "Ca", "O", "O", "Ti", "Ti", "Ti", "Ti", "O", "O", "Ca", "Ca", "O", "O", "O", "O", "O", "O", "O", "O", "Ca", "Ca", "O", "O", "Ti", "Ti", "Ti", "Ti", "O", "O", "Ca", "Ca", "O", "O", "O", "O", "Cu", "Cu", "Cu", "Cu", "Cu", "Cu", "Cu", "Cu", "Cu", "Cu", "Cu", "Cu", "Cu", "Cu", "Cu", "Cu", "Cu", "Cu", "Cu", "Cu", "Cu", "Cu", "Cu", "Cu", "Cu", "Cu", "Cu", "Cu", "Cu", "Cu", "Cu", "Cu", "Cu", "Cu", "Cu", "Cu", "Cu", "Cu", "Cu", "Cu", "Cu", "Cu", "Cu", "Cu", "Cu", "Cu", "Cu", "Cu", "Cu", "Cu", "Cu", "Cu", "Cu", "Cu", "Cu", "Cu", "Cu", "Cu", "Cu", "Cu"], "positions_angstrom": [[-3.908, -3.624, 5.5], [-3.908, -8.975, 5.5], [-7.503, -3.624, 5.5], [-7.503, -8.975, 5.5], [-1.901, -2.67, 6.242], [-1.901, -8.02, 6.242], [-5.705, -0.363, 6.15], [-5.705, -5.714, 6.15], [-7.523, -5.093, 6.456], [-7.523, -10.444, 6.456], [-3.887, -5.093, 6.456], [-3.887, -10.444, 6.456], [-1.902, -5.229, 6.401], [-1.902, -10.58, 6.401], [-5.705, -2.576, 6.592], [-5.705, -7.927, 6.592], [-3.572, -1.61, 7.515], [-3.572, -6.961, 7.515], [-0.231, -1.61, 7.515], [-0.231, -6.961, 7.515], [-4.096, -4.29, 8.074], [-4.096, -9.641, 8.074], [-7.314, -4.29, 8.074], [-7.314, -9.641, 8.074], [-1.902, -0.012, 8.905], [-1.902, -5.363, 8.905], [-5.706, -2.26, 9.055], [-5.706, -7.611, 9.055], [-0.005, -2.542, 9.106], [-0.005, -7.893, 9.106], [-3.799, -2.542, 9.106], [-3.799, -7.893, 9.106], [-1.902, -3.068, 9.19], [-1.902, -8.418, 9.19], [-5.706, -5.256, 9.478], [-5.706, -10.606, 9.478], [-3.496, -1.117, 10.292], [-3.496, -6.468, 10.292], [-0.308, -1.117, 10.292], [-0.308, -6.468, 10.292], [-4.092, -3.798, 10.813], [-4.087, -9.143, 10.817], [-7.32, -3.799, 10.807], [-7.326, -9.143, 10.814], [-1.904, -2.609, 11.55], [-1.899, -7.964, 11.536], [-5.703, -0.396, 11.821], [-5.705, -5.761, 11.834], [-7.604, -5.251, 11.927], [-7.605, -10.597, 11.942], [-3.81, -5.258, 11.927], [-3.814, -10.597, 11.939], [-1.901, -4.966, 12.025], [-1.902, -10.314, 12.038], [-5.712, -2.67, 12.099], [-5.711, -8.035, 12.11], [-3.492, -1.649, 13.007], [-3.491, -7.036, 12.969], [-0.299, -1.662, 12.98], [-0.321, -7.02, 12.995], [-4.054, -4.35, 13.583], [-4.054, -9.727, 13.611], [-7.349, -4.347, 13.576], [-7.36, -9.716, 13.601], [-1.917, -10.706, 14.458], [-1.889, -5.338, 14.438], [-5.702, -2.44, 14.521], [-5.709, -7.803, 14.511], [-0.07, -2.557, 14.54], [-0.075, -7.908, 14.557], [-3.736, -2.578, 14.539], [-3.733, -7.904, 14.544], [-1.893, -3.121, 14.779], [-1.905, -8.487, 14.887], [-5.714, -5.421, 14.884], [-5.704, -10.757, 14.955], [-3.587, -1.178, 15.741], [-3.62, -6.406, 15.564], [-0.206, -1.101, 15.648], [-0.198, -6.43, 15.627], [-7.45, -15.14, 17.611], [-8.42, -17.305, 17.526], [-6.917, -8.798, 17.627], [-7.978, -10.902, 17.458], [-8.93, -13.072, 17.604], [-10.025, -15.139, 17.684], [-11.029, -17.296, 17.505], [-9.477, -8.758, 17.461], [-10.59, -10.857, 17.54], [-11.489, -13.031, 17.538], [-4.951, -15.136, 17.677], [-5.927, -17.331, 17.744], [-12.042, -8.768, 17.596], [-5.493, -10.851, 17.828], [-6.38, -13.056, 17.59], [-6.147, -14.421, 19.69], [-7.149, -16.558, 19.687], [-5.6, -8.025, 19.693], [-6.693, -10.124, 19.732], [-7.637, -12.27, 19.619], [-8.665, -14.419, 19.671], [-9.65, -16.593, 19.608], [-8.167, -7.986, 19.61], [-9.165, -10.14, 19.531], [-10.166, -12.274, 19.626], [-11.21, -14.4, 19.674], [-4.559, -16.583, 19.661], [-10.672, -8.002, 19.578], [-11.675, -10.146, 19.697], [-5.083, -12.312, 19.678], [-4.794, -13.683, 21.71], [-5.808, -15.823, 21.71], [-4.286, -7.262, 21.71], [-5.301, -9.402, 21.71], [-6.315, -11.542, 21.71], [-7.33, -13.683, 21.71], [-8.344, -15.823, 21.71], [-6.822, -7.262, 21.71], [-7.837, -9.402, 21.71], [-8.851, -11.542, 21.71], [-9.865, -13.683, 21.71], [-10.88, -15.823, 21.71], [-9.358, -7.262, 21.71], [-10.373, -9.402, 21.71], [-11.387, -11.542, 21.71], [-7.16, -15.109, 23.766], [-8.175, -17.25, 23.766], [-6.653, -8.689, 23.766], [-7.668, -10.829, 23.766], [-8.682, -12.969, 23.766], [-9.696, -15.109, 23.766], [-10.711, -17.25, 23.766], [-9.189, -8.689, 23.766], [-10.204, -10.829, 23.766], [-11.218, -12.969, 23.766], [-4.624, -15.109, 23.766], [-5.639, -17.25, 23.766], [-11.725, -8.689, 23.766], [-5.132, -10.829, 23.766], [-6.146, -12.969, 23.766]]}, "structure_relaxed_by_DFT": {"cell_angstrom": [[-7.608, 0.0, 0.0], [0.0, -10.701, 0.0], [0.0, 0.0, 29.266]], "elements": ["O", "O", "O", "O", "Ca", "Ca", "O", "O", "Ti", "Ti", "Ti", "Ti", "O", "O", "Ca", "Ca", "O", "O", "O", "O", "O", "O", "O", "O", "Ca", "Ca", "O", "O", "Ti", "Ti", "Ti", "Ti", "O", "O", "Ca", "Ca", "O", "O", "O", "O", "O", "O", "O", "O", "Ca", "Ca", "O", "O", "Ti", "Ti", "Ti", "Ti", "O", "O", "Ca", "Ca", "O", "O", "O", "O", "O", "O", "O", "O", "Ca", "Ca", "O", "O", "Ti", "Ti", "Ti", "Ti", "O", "O", "Ca", "Ca", "O", "O", "O", "O", "Cu", "Cu", "Cu", "Cu", "Cu", "Cu", "Cu", "Cu", "Cu", "Cu", "Cu", "Cu", "Cu", "Cu", "Cu", "Cu", "Cu", "Cu", "Cu", "Cu", "Cu", "Cu", "Cu", "Cu", "Cu", "Cu", "Cu", "Cu", "Cu", "Cu", "Cu", "Cu", "Cu", "Cu", "Cu", "Cu", "Cu", "Cu", "Cu", "Cu", "Cu", "Cu", "Cu", "Cu", "Cu", "Cu", "Cu", "Cu", "Cu", "Cu", "Cu", "Cu", "Cu", "Cu", "Cu", "Cu", "Cu", "Cu", "Cu", "Cu"], "positions_angstrom": [[-3.908, -3.624, 5.5], [-3.908, -8.975, 5.5], [-7.503, -3.624, 5.5], [-7.503, -8.975, 5.5], [-1.901, -2.67, 6.242], [-1.901, -8.02, 6.242], [-5.705, -0.363, 6.15], [-5.705, -5.714, 6.15], [-7.523, -5.093, 6.456], [-7.523, -10.444, 6.456], [-3.887, -5.093, 6.456], [-3.887, -10.444, 6.456], [-1.902, -5.229, 6.401], [-1.902, -10.58, 6.401], [-5.705, -2.576, 6.592], [-5.705, -7.927, 6.592], [-3.572, -1.61, 7.515], [-3.572, -6.961, 7.515], [-0.231, -1.61, 7.515], [-0.231, -6.961, 7.515], [-4.096, -4.29, 8.074], [-4.096, -9.641, 8.074], [-7.314, -4.29, 8.074], [-7.314, -9.641, 8.074], [-1.902, -0.012, 8.905], [-1.902, -5.363, 8.905], [-5.706, -2.26, 9.055], [-5.706, -7.611, 9.055], [-0.005, -2.542, 9.106], [-0.005, -7.893, 9.106], [-3.799, -2.542, 9.106], [-3.799, -7.893, 9.106], [-1.902, -3.068, 9.19], [-1.902, -8.418, 9.19], [-5.706, -5.256, 9.478], [-5.706, -10.606, 9.478], [-3.496, -1.117, 10.292], [-3.496, -6.468, 10.292], [-0.308, -1.117, 10.292], [-0.308, -6.468, 10.292], [-4.101, -3.79, 10.779], [-4.102, -9.134, 10.782], [-7.311, -3.79, 10.777], [-7.311, -9.136, 10.78], [-1.903, -2.6, 11.56], [-1.898, -7.948, 11.552], [-5.703, -0.391, 11.811], [-5.706, -5.749, 11.814], [-7.596, -5.241, 11.934], [-7.598, -10.586, 11.94], [-3.814, -5.246, 11.932], [-3.816, -10.582, 11.936], [-1.902, -4.946, 12.0], [-1.903, -10.286, 12.0], [-5.709, -2.67, 12.103], [-5.712, -8.023, 12.12], [-3.489, -1.612, 12.982], [-3.505, -6.997, 12.953], [-0.301, -1.629, 12.952], [-0.306, -6.987, 12.97], [-4.069, -4.312, 13.554], [-4.064, -9.685, 13.573], [-7.336, -4.313, 13.55], [-7.352, -9.678, 13.564], [-1.916, -10.67, 14.412], [-1.893, -5.298, 14.406], [-5.705, -2.384, 14.484], [-5.712, -7.762, 14.506], [-0.062, -2.512, 14.54], [-0.07, -7.867, 14.567], [-3.735, -2.535, 14.54], [-3.738, -7.868, 14.555], [-1.893, -3.076, 14.728], [-1.904, -8.442, 14.807], [-5.71, -5.385, 14.873], [-5.704, -10.733, 14.89], [-3.582, -1.109, 15.681], [-3.61, -6.35, 15.524], [-0.211, -1.035, 15.588], [-0.212, -6.364, 15.57], [-7.447, -15.129, 17.59], [-8.391, -17.303, 17.469], [-6.914, -8.767, 17.584], [-7.961, -10.883, 17.417], [-8.908, -13.064, 17.553], [-10.022, -15.117, 17.63], [-11.001, -17.288, 17.455], [-9.468, -8.74, 17.463], [-10.572, -10.841, 17.487], [-11.48, -13.024, 17.482], [-4.942, -15.122, 17.633], [-5.9, -17.316, 17.695], [-12.026, -8.748, 17.568], [-5.477, -10.839, 17.754], [-6.366, -13.049, 17.553], [-6.142, -14.421, 19.648], [-7.137, -16.561, 19.628], [-5.604, -8.02, 19.646], [-6.68, -10.132, 19.664], [-7.628, -12.277, 19.57], [-8.666, -14.418, 19.624], [-9.639, -16.59, 19.543], [-8.159, -7.989, 19.572], [-9.16, -10.148, 19.508], [-10.161, -12.274, 19.557], [-11.21, -14.396, 19.621], [-4.552, -16.578, 19.612], [-10.679, -7.996, 19.55], [-11.672, -10.149, 19.64], [-5.08, -12.304, 19.615], [-4.792, -13.704, 21.654], [-5.806, -15.844, 21.654], [-4.284, -7.283, 21.654], [-5.299, -9.423, 21.654], [-6.313, -11.564, 21.654], [-7.328, -13.704, 21.654], [-8.342, -15.844, 21.654], [-6.82, -7.283, 21.654], [-7.835, -9.423, 21.654], [-8.849, -11.564, 21.654], [-9.864, -13.704, 21.654], [-10.878, -15.844, 21.654], [-9.356, -7.283, 21.654], [-10.371, -9.423, 21.654], [-11.385, -11.564, 21.654], [-7.158, -15.131, 23.71], [-8.173, -17.271, 23.71], [-6.651, -8.71, 23.71], [-7.666, -10.85, 23.71], [-8.68, -12.99, 23.71], [-9.694, -15.131, 23.71], [-10.709, -17.271, 23.71], [-9.187, -8.71, 23.71], [-10.202, -10.85, 23.71], [-11.216, -12.99, 23.71], [-4.623, -15.131, 23.71], [-5.637, -17.271, 23.71], [-11.723, -8.71, 23.71], [-5.13, -10.85, 23.71], [-6.144, -12.99, 23.71]]}, "run_times": ["search of a film's placings with PET-MAD (140 atoms): 93 s on 16 vCPUs (AMD EPYC).", "r²SCAN+rVV10 relaxation of a slab, 5 runs (60 to 140 atoms): 61 to 657 s each on 16 vCPUs (AMD EPYC).", "r²SCAN+rVV10 levels of a slab (140 atoms): 251 s on 16 vCPUs (AMD EPYC)."]}